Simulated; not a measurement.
{"formula": "Tl2In2SnCl6", "space_group": "C2/m", "property": "spin–orbit splittings at the band edges", "method": {"name": "r²SCAN with spin–orbit coupling", "program": "dft", "known_error": "In our tests on 11 semiconductors with no atom heavier than tellurium, r²SCAN's split-off energies were typically 5% under the measured ones (in Carrier and Wei, arXiv:cond-mat/0403409), while its gaps are usually too narrow, and its spin splittings have had only one test against measurement (Sakano et al., arXiv:1205.3005)."}, "notes": ["The bands, and so the gap, were made self-consistent with spin–orbit coupling, with no atom moved.", "The crystal has an inversion, which with time reversal keeps every level twofold, so no band's spins are split.", "Coordinates of k are in the reciprocal axes of the conventional cell.", "The remaining notes are on the crystal's structure and ground state.", "Without spin–orbit coupling, the gap in r²SCAN+rVV10 of a halide of Tl or Pb is typically about 10% too narrow."], "structure": {"cell": {"a": 8.128, "b": 11.934, "c": 7.615, "beta": 103.86}, "sites": [["Tl", "4g", 0, 0.1968, 0], ["In", "4h", 0, 0.3591, 0.5], ["Sn", "2c", 0, 0, 0.5], ["Cl", "4i", 0.1832, 0, 0.2227], ["Cl", "8j", 0.2084, 0.1704, 0.6997]], "relaxed_in": "r²SCAN+rVV10", "starting_structure": "a calculated one from the Alexandria database"}, "values": {"r²SCAN_gap_without_the_coupling_eV": 2.18, "r²SCAN_gap_with_the_coupling_eV": 2.11, "valence_top_at": "near k = (0.08, 0, 0.17)", "conduction_bottom_at": "zone-boundary point k = (0, 1, 0)", "valence_spin_splitting_meV": 0, "valence_spin_splitting_coefficient_α_eV_Å": 0, "conduction_spin_splitting_meV": 0, "conduction_spin_splitting_coefficient_α_eV_Å": 0}, "ground_state": {"method": "r²SCAN+rVV10", "program": "dft", "energy_above_hull_meV_per_atom": 110, "magnetic_order": "none"}, "notes_on_the_results": {"notes": ["Without the coupling, neither edge is a threefold level that lies clear of the other bands, so no split-off energy is given."]}, "run_times": {"this_property": ["r²SCAN single point, 2 runs (11 atoms): 9 s (24 k-points) and 21 s (5×5×5 k-mesh) on 4 vCPUs (Intel Xeon).", "r²SCAN single point with band energies (11 atoms, 24 k-points, bands at 76 k-points): 15 s on 16 vCPUs (Intel Xeon).", "r²SCAN single point with band energies, 3 runs (11 atoms, 24 k-points): from 11 s (bands at 10 k-points) to 13 s (bands at 15 k-points) on 4 vCPUs (Intel Xeon), summing to 35 s.", "r²SCAN+SOC single point with band energies (11 atoms, 24 k-points, with a search for the band edges over many further k-points): 13 s on 16 vCPUs (Intel Xeon).", "Together these used 12 vCPU-minutes."]}}